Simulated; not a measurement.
{"formula": "Tb3In5S12", "space_group": "P2_1/m", "property": "refractive index and optical absorption", "method": {"name": "r²SCAN by independent particles, moved to HSE06's gap, without excitons, local fields, phonons or spin–orbit coupling", "program": "our DFT code", "known_error": "We have no test with 4f electrons held in the core, and in our tests on 54 other crystals with direct gaps over 1.2 eV, it missed the refractive index measured below the gap by 3% on average."}, "notes": ["The 4f electrons of Tb are held in the core, so every transition from or to them is missing, and the real crystal can absorb light below these onsets.", "Spin–orbit coupling, which is left out, may lower the onsets.", "The onsets share the error of HSE06's gap. In our tests on six semiconductors with 4f electrons in the core, HSE06's gap was narrower than the measured one, mostly an edge of absorption, by 0.35 eV on average and by up to 0.6.", "Coordinates of k are in the reciprocal axes of the conventional cell.", "The remaining notes are on the crystal's structure and ground state.", "Tb is calculated as trivalent, with its 4f electrons held in the core, so their moment and levels are left out. Its PAW file is pslibrary's, regenerated with an added f projector that was set by agreement with VASP.", "The gap in r²SCAN is typically 20 to 30% too narrow, by our tests."], "values": {"refractive_index_at_long_wavelengths": 2.61, "electronic_permittivity": 6.84, "refractive_index_at_589_nm": 2.83, "refractive_index_at_589_nm_by_polarisation": {"at 30° from c": 2.79, "along b": 2.81, "at 24° from a": 2.89}, "birefringence_at_long_wavelengths": 0.064, "birefringence_at_589_nm": 0.097, "abbe_number": null, "onset_of_direct_absorption_at_1_per_μm_eV": 2.5, "onset_above_band_gap_eV": 0.11, "onset_of_direct_absorption_at_10_per_μm_eV": 3.17, "direct_absorption_at_589_nm_per_μm": 0, "efficiency_of_an_ideal_solar_cell_0.5_μm_thick_by_direct_absorption_percent": 11.3}, "structure": {"cell": {"a": 10.963, "b": 3.893, "c": 21.336, "beta": 96.05}, "sites": [["Tb", "2e", 0.0288, 0.25, 0.412], ["Tb", "2e", 0.7131, 0.25, 0.7148], ["Tb", "2e", 0.914, 0.25, 0.2348], ["In", "2e", 0.2399, 0.25, 0.9413], ["In", "2e", 0.3512, 0.25, 0.6667], ["In", "2e", 0.5443, 0.25, 0.1744], ["In", "2e", 0.6506, 0.25, 0.527], ["In", "2e", 0.8339, 0.25, 0.8859], ["S", "2e", 0.0603, 0.25, 0.8596], ["S", "2e", 0.1354, 0.25, 0.038], ["S", "2e", 0.1643, 0.25, 0.2103], ["S", "2e", 0.2789, 0.25, 0.3876], ["S", "2e", 0.2919, 0.25, 0.7828], ["S", "2e", 0.4215, 0.25, 0.5526], ["S", "2e", 0.4866, 0.25, 0.2901], ["S", "2e", 0.6074, 0.25, 0.8422], ["S", "2e", 0.6205, 0.25, 0.0623], ["S", "2e", 0.7979, 0.25, 0.349], ["S", "2e", 0.8752, 0.25, 0.5085], ["S", "2e", 0.9635, 0.25, 0.6843]], "relaxed_in": "r²SCAN", "starting_structure": "a measured one from the Crystallography Open Database"}, "ground_state": {"method": "r²SCAN", "program": "our DFT code", "energy_above_hull_meV_per_atom": 6, "magnetic_order_without_4f_moments": "none"}, "notes_on_the_results": {"notes": ["Every transition is moved up by 0.47 eV, which makes the least direct gap 2.49 eV, as in HSE06. The band gap in HSE06 is 2.39 eV, and without phonons nothing is absorbed between the two.", "The transition across r²SCAN's least direct gap, at a point near k = (0.11, 0, −0.5), is weak: its Kane energy 2|p|²/m is 0.25 eV, as a mean over polarisations. The first transition at that point whose mean Kane energy is 1 eV or more lies 0.50 eV higher.", "Some polarisation reaches 1 per μm at 2.49 eV, and at 2.76 eV all of them do, a spread of 0.27 eV. The first polarisation lies at 18° from a and the last at 38° from c, 76° apart.", "Up to 9 eV, the mean ε₂, smoothed by 0.1 eV, has a peak of 11 at 6.0 eV.", "The mean index rises by 0.2537 from 656 to 486 nm, for an Abbe number of 7.2, which doesn't count, since the crystal absorbs at or near those wavelengths.", "Sunlight (AM1.5G) offers 7.6 mA/cm² above the band gap of 2.39 eV, of which a film 500 nm thick on a mirror, with no reflection at its front, absorbs 5.9 by direct transitions. With only the radiative loss of a perfect absorber with that gap, a film's efficiency would be 11.3%."]}, "run_times": {"this_property": ["Our DFT code, HSE06 single point with band energies (40 atoms, 10 k-points, bands at 9 k-points): 11 min on 32 vCPUs (AMD EPYC).", "Our DFT code, r²SCAN single point with independent-particle optics (40 atoms, 20 k-points, 10-point k-mesh for the optics, 368 bands, k·p interpolation between the k-points): 72 s on 16 vCPUs (AMD EPYC).", "Our DFT code, r²SCAN single point with independent-particle optics (40 atoms, 20 k-points, 1 k-point for the optics, 96 empty bands): 35 s on 16 vCPUs (AMD EPYC).", "Together these used 6.6 vCPU-hours."]}}